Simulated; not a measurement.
{"series": "The Co vacancy on CoAl (CsCl type)", "what_changes": "the face", "about": "These values are gathered from the members' own records, and the series may have further members that aren't given here. A pair of members is compared in the methods that have both. The methods disagree on it if two put it in opposite orders, each by more than any stated margin, and it's otherwise too close to tell if one is within that margin. Signs are counted likewise. A percentage is null where the mean size is within the margin. Agreement between methods doesn't show that they're right.", "quantities": [{"quantity": "its migration barrier in the easiest direction, in eV", "methods_and_checks": ["Plane-wave DFT, on the structures of each member's meta-GGA, which began from a learned potential's search. PBEsol and RPBE are single points. A migration barrier is the highest saddle of the lowest route found on which the defect advances without end, over the lowest form that has the same atoms, which needn't lie on that route. The faces are bare and relaxed, and are ideal cuts unless a note says otherwise. A plane's energy here is the mean of an ideal cut's two sides, so a single face of another plane can be lower. This method missed its lab check. The main method differed from 11 measured barriers of a metal's own adatom, on faces of Al, Cu, Ir, Rh and W, by 22% on average (9 too high), and gave no value for 1 more. Our limit for passing is 20%. Vacancies, formation energies and compounds' faces are unchecked."], "members": [{"member": "(100)"}, {"member": "(110)"}, {"member": "(111)"}, {"member": "(210)"}, {"member": "(211)"}]}, {"quantity": "its activation energy in the easiest direction, with its effective formation from the bulk at the exact composition, in eV", "methods_and_checks": ["Plane-wave DFT, on the structures of each member's meta-GGA, which began from a learned potential's search. PBEsol and RPBE are single points. A migration barrier is the highest saddle of the lowest route found on which the defect advances without end, over the lowest form that has the same atoms, which needn't lie on that route. The faces are bare and relaxed, and are ideal cuts unless a note says otherwise. A plane's energy here is the mean of an ideal cut's two sides, so a single face of another plane can be lower. This method missed its lab check. The main method differed from 11 measured barriers of a metal's own adatom, on faces of Al, Cu, Ir, Rh and W, by 22% on average (9 too high), and gave no value for 1 more. Our limit for passing is 20%. Vacancies, formation energies and compounds' faces are unchecked."], "members": [{"member": "(100)"}, {"member": "(110)"}, {"member": "(210)"}]}]}